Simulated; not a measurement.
{"title": "HCl breaking its H–Cl bond, on bare Mo(110)", "sort": "an etchant's dissociation", "process": "chemical etching, by neutral molecules or atoms in a vacuum, with no ions, light or solvent", "equation": "the surface + HCl(g) → Cl (on 3 Mo) + H (on 3 Mo)", "notation": "A star marks an atom that is bound to the rest of the solid, a dot a dangling bond, and (g) one molecule or atom in the gas.", "surface": "bare Mo(110).", "molecules": ["HCl, hydrogen chloride"], "series": [{"series": "A molecule breaks one of its bonds on a bare surface (the surface: bare Mo(110))", "what_changes": "the etchant", "here": "HCl"}, {"series": "A molecule breaks one of its bonds on a bare surface (the etchant: HCl)", "what_changes": "the surface and its site", "here": "bare Mo(110)"}], "method": {"slab": "The slab was cut from the bulk crystal, with 4 atomic layers. The lowest 2 are held at the bulk's places. For this record DFT relaxed all but the 32 held atoms of the slab's 64 (Mo₆₄), in a periodic cell of 10.89 by 10.89 Å at 109° (1.12 nm²) that is 22.5 Å high.", "dft": "Plane-wave PAW DFT, with a cutoff of 510 eV (around which the plane waves fade out), a 3×3 mesh of k-points centred on Γ, Gaussian smearing of 0.2 eV and a dipole correction. Each gas is one molecule in a box, at the same cutoff. Structures were converged on r²SCAN+rVV10's own forces, to 0.03 eV/Å unless a doubt says otherwise, by our optimiser, in which a learned potential only chooses the next point. Each energy is then a single point with a search for lower electronic states, magnetic ones included. The values in rev-vdW-DF2 and RPBE are such single points on r²SCAN+rVV10's structures, and not those methods' own minima or saddles. RPBE has no dispersion term, so can put a state that dispersion binds, as it does a large adsorbed molecule, far too high.", "search": "Paths were searched with the potential PET-MAD (PET-MAD-S 1.6, learned from r²SCAN without spin), with D3(BJ) added. From 2 choices of reacting atoms it relaxed 80 poses with the bonds half made, tried to climb from 14 of them to saddles, and drove the bonds from 10 other starts, and found 10 paths, repeats included. One of the lowest paths was then tried in DFT. A lower path, or another reaction altogether, may exist. Any barrier between the gas and the path's start wasn't searched for in DFT. Beside those counts, a second search from 37 new starts, with another learned potential, offered DFT no further path. The lowest product was sought from poses of the whole gas, and then by 399 relaxations in another learned potential, with the fragments set down at random sites or as in like cases' products. DFT relaxed 3 of the forms that those searches gave. The times that are listed leave out those searches' runs on the potentials.", "zero_point_terms": "They are harmonic, from the vibrations of 4 atoms at and around the reacting bonds, with all the others held."}, "known_errors": ["This sort of step hasn't been checked against measurements. Where 17 saddles from the same search were set against experiments, mostly for small molecules on silicon and metals, r²SCAN+rVV10's energy from the gas was off by 0.38 eV on average (70% of their mean size), and too low in 16. In a related check of 14 measured bonds of H, O, Cl and I atoms to metals, r²SCAN+rVV10 overbound by a mean 12% (28% in the four with a halogen), where RPBE erred by 5%.", "In a random 44 steps with a whole barrier, a harder search from another seed moved that by a mean 0.04 eV (3%), and lowered no highest saddle by over 0.05 eV, but in two it found only a barrier 0.3 or 0.5 eV (5 or 48%) higher. Of eight with a partial or stray path, it lowered one by 1.05 eV (75% of those barriers' mean). Of 11 with no barrier, it gave a saddle in one. ", "Energies are electronic ones, extrapolated to no smearing, with no zero-point, thermal or entropy terms and no spin–orbit coupling. They hold for this slab and coverage, and the slab's size wasn't varied for this case."], "reacting_bonds": {"mechanism_searched": "One H–Cl bond parts. The halves were drawn towards open atoms of the surface, but are free to end anywhere, or to part further.", "site_and_mechanism": "with Cl drawn to Mo and H to Mo", "bonds_to_break": ["Cl65–H66"], "pairs_that_the_search_drew_together": ["Mo49–Cl65", "Mo50–H66"]}, "outcome": "No barrier was found along this path. DFT followed it downhill to the reacted state. It starts 0.43 eV below the reactants apart, with the gas's nearest atom 2.7 Å from one of the surface's. That took a rough scan of the bonds' lengths out of a shallow minimum, which rose by no more than 0.01 eV. The lowest product found is another form of Cl (on 3 Mo) + H (on 3 Mo).", "values": [{"quantity": "barrier from the path's start to its end", "definition": "No saddle was found, in r²SCAN+rVV10. The other methods didn't test that.", "eV": {"r²SCAN+rVV10": 0.0}}, {"quantity": "adsorption energy", "definition": "The energy of the path's start less that of the reactants apart. It's negative where the gas binds, before it reacts. Only places near the reacting sites were searched.", "eV": {"r²SCAN+rVV10": -0.43, "rev-vdW-DF2": -0.36, "RPBE": 0.06}, "agreement": "The slab's 2 methods with dispersion agree on the sign, and span 0.07 eV, or 16% of r²SCAN+rVV10's value. RPBE, without dispersion, has the opposite sign to r²SCAN+rVV10.", "zero_point_term_to_add_eV": {"r²SCAN+rVV10": 0.03}}, {"quantity": "reaction energy", "definition": "The energy of the path's end less that of the reactants apart. It's negative where the step releases energy. The product is the minimum in which this path ends, and may not be the lowest.", "eV": {"r²SCAN+rVV10": -2.63, "rev-vdW-DF2": -2.39, "RPBE": -1.75}, "agreement": "The slab's 2 methods with dispersion agree on the sign, and span 0.24 eV, or 9% of r²SCAN+rVV10's value. RPBE, without dispersion, has the same sign as r²SCAN+rVV10.", "zero_point_term_to_add_eV": {"r²SCAN+rVV10": 0.02}}, {"quantity": "reaction energy to the lowest product found", "definition": "The energy of the same bond's splitting, to the lowest product of a separate search over sites and conformers, which a learned potential proposed and DFT relaxed. No path to that product was calculated. This case's series take this value. In it Cl65 is bonded to Mo61, Mo64 and Mo49; H66 is bonded to Mo50, Mo54 and Mo49.", "eV": {"r²SCAN+rVV10": -3.11, "rev-vdW-DF2": -2.84, "RPBE": -2.19}, "agreement": "The slab's 2 methods with dispersion agree on the sign, and span 0.27 eV, or 9% of r²SCAN+rVV10's value. RPBE, without dispersion, has the same sign as r²SCAN+rVV10."}], "states": {"about": "All of these are r²SCAN+rVV10's, unless a key names another method. An atom's number is its place in the cell, and a bonded neighbour is any atom within about 1.3 times the sum of the covalent radii, which at a saddle can be a mere contact. Energies count from the surface before the step, with any arriving gas far away. Stiff vibrations are the harmonic ones above 1300 cm⁻¹, of the atoms around the reacting bonds alone. Where a molecule has no bound empty level, its LUMO is a state of its box. A d band's centre is taken from 10 eV below the Fermi level to 5 eV above. The dipole is the whole cell's, and is positive where its positive end is on top.", "in_order": [{"state": "the surface before the step", "is": "a minimum", "bonded_neighbours_Å": {"Mo49": "10 Mo at 2.65 to 3.14", "Mo50": "10 Mo at 2.65 to 3.15"}, "bader_charges_e": {"Mo49": -0.07, "Mo50": -0.07}, "work_function_eV": 4.74, "d_band_centres_from_the_fermi_level_eV": {"Mo49": -0.34, "Mo50": -0.34}, "dipole_e_Å": 0.08}, {"state": "the arriving gas", "is": "a molecule of HCl", "lengths_Å": {"Cl65–H66": 1.28}, "stiff_vibrations_per_cm": [2972], "bonded_neighbours_Å": {"Cl65": "H66 1.28", "H66": "Cl65 1.28"}, "bader_charges_e": {"Cl65": -0.29, "H66": 0.29}, "homo_lumo_gap_eV": {"r²SCAN+rVV10": 7.77}}, {"state": "the path's start", "is": "a minimum", "energy_eV": -0.43, "lengths_Å": {"Cl65–H66": 1.3, "Mo49–Cl65": 2.67, "Mo50–H66": 3.63}, "stiff_vibrations_per_cm": [2750], "bonded_neighbours_Å": {"Mo49": "Cl65 2.67, 10 Mo at 2.71 to 3.16", "Mo50": "10 Mo at 2.63 to 3.17", "Cl65": "H66 1.30, Mo49 2.67", "H66": "Cl65 1.30"}, "bader_charges_e": {"Mo49": 0.08, "Mo50": -0.07, "Cl65": -0.33, "H66": 0.31, "sum over the atoms from the gas": -0.02}, "work_function_eV": 4.33, "dipole_e_Å": 0.32}, {"state": "the path's end", "is": "a minimum", "energy_eV": -2.63, "lengths_Å": {"Cl65–H66": 2.53, "Mo49–Cl65": 2.57, "Mo50–H66": 2.91}, "stiff_vibrations_per_cm": [1480], "bonded_neighbours_Å": {"Mo49": "H66 2.04, Cl65 2.57, 10 Mo at 2.65 to 3.23", "Mo50": "10 Mo at 2.64 to 3.15", "Cl65": "Mo52 2.48, Mo49 2.57, Mo53 2.79", "H66": "Mo54 1.85, Mo53 2.01, Mo49 2.04"}, "bader_charges_e": {"Mo49": 0.25, "Mo50": -0.02, "Cl65": -0.62, "H66": -0.47, "sum over the atoms from the gas": -1.09}, "work_function_eV": 4.71, "dipole_e_Å": 0.09, "other_bonds_since_the_reactants": "Mo49–H66, Mo52–Cl65, Mo53–Cl65, Mo53–H66 and Mo54–H66 formed"}]}, "structures": {"about": "Positions in Å of the reacting groups and the atoms that hold them, with the vacuum along +z. The minima and saddles are r²SCAN+rVV10's. The slab is periodic in its plane, so two bonded atoms may be printed a cell apart.", "the path's start": "Mo49 3.63 5.13 12.66; Mo50 2.72 7.72 12.57; Mo52 4.54 2.55 12.57; Mo53 6.37 5.14 12.57; Mo54 5.46 7.72 12.58; Cl65 3.62 5.11 15.34; H66 4.26 6.22 15.50", "the path's end": "Mo49 3.57 5.15 12.67; Mo50 2.69 7.70 12.59; Mo52 4.56 2.52 12.60; Mo53 6.39 5.11 12.63; Mo54 5.45 7.77 12.58; Cl65 4.78 3.97 14.61; H66 5.03 6.26 13.56"}, "run_times": ["search for the step's paths with the learned potential PET-MAD and D3(BJ) (66 atoms): 263 s on 16 vCPUs (AMD EPYC).", "starts for a second search with the learned potential PET-MAD and D3(BJ) (66 atoms): 137 s on 8 vCPUs (AMD EPYC).", "searches for saddles and their ends with a learned potential, and not DFT (66 atoms): 17 s on one shared H100.", "r²SCAN+rVV10 relaxation, with the learned potential PET-MAD choosing the steps, 4 runs (64 to 66 atoms): 82 to 320 s each on 16 vCPUs (AMD EPYC, AMD EPYC 9755, Intel Xeon 6975P-C).", "r²SCAN+rVV10 single point, with a search for lower electronic states, 6 runs (64 to 66 atoms): 384 to 947 s each on 16 vCPUs (AMD EPYC, AMD EPYC 9755, Intel Xeon 6975P-C).", "r²SCAN+rVV10 relaxation of a molecule in the DFT code, with the learned potential PET-MAD choosing the steps (2 atoms): 11 s on 8 vCPUs (AMD EPYC).", "r²SCAN+rVV10 single point of a molecule in the DFT code, with a search for lower electronic states (2 atoms): 14 s on 8 vCPUs (AMD EPYC).", "r²SCAN+rVV10 search for saddles and their ends in the DFT code, with the learned potential PET-MAD choosing the steps (66 atoms): 823 s on 16 vCPUs (AMD EPYC).", "rev-vdW-DF2 single point, with a search for lower electronic states, 2 runs (64 to 66 atoms): 214 to 367 s each on 16 vCPUs (AMD EPYC, Intel Xeon 6975P-C).", "RPBE single point, with a search for lower electronic states, 2 runs (64 to 66 atoms): 204 to 499 s each on 16 vCPUs (AMD EPYC, AMD EPYC 9755).", "rev-vdW-DF2 single point of a molecule in the DFT code, with a search for lower electronic states (2 atoms): 8 s on 8 vCPUs (AMD EPYC).", "RPBE single point of a molecule in the DFT code, with a search for lower electronic states (2 atoms): 5 s on 8 vCPUs (AMD EPYC).", "rev-vdW-DF2 single points on 2 structures in the DFT code, with a search for lower electronic states (66 atoms): 415 s on 16 vCPUs (AMD EPYC).", "RPBE single points on 2 structures in the DFT code, with a search for lower electronic states (66 atoms): 393 s on 16 vCPUs (AMD EPYC).", "r²SCAN+rVV10 force constants by finite differences in the DFT code, 3 runs (64 to 66 atoms): 320 to 544 s each on 16 vCPUs (AMD EPYC).", "r²SCAN+rVV10 force constants by finite differences in the DFT code (2 atoms): 21 s on 8 vCPUs (AMD EPYC)."]}